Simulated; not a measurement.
{"formula": "Na2AgU2Se6", "space_group": "C2/m", "property": "Bader charges", "method": {"name": "r²SCAN+rVV10, with Bader's analysis of the density", "program": "our DFT code", "known_error": "In our tests on over 100 crystals, our DFT code's and VASP's mean charges of an element differed by 0.01 e in the median, and by about 0.3 e at most, in perchlorates, where our DFT code's match a calculation with all the electrons."}, "notes": ["A Bader charge is not an oxidation state: in a salt it's usually smaller, and in an alloy it also counts how the atoms share the space.", "Our own script averages the atoms' charges, and gives any maximum of the density on a bond between two like atoms of a non-metal or metalloid to those atoms.", "The values leave out spin–orbit coupling.", "The remaining notes are on the crystal's structure and ground state.", "A partly filled 5f shell has several states in r²SCAN, and a calculation can end in one that is up to 0.1 eV per atom above the lowest, with another gap and another ranking of the magnetic orders.", "The ground state's moments on uranium are the spins alone, without the orbital moments that spin–orbit coupling brings. The real moments on uranium, and their order, may be quite different, or they may vanish.", "r²SCAN puts the filled 5f levels of uranium too high and the empty ones too low, so the real gap may be much wider than r²SCAN's.", "The ground state's band edges weren't searched for again with spin–orbit coupling, so its gap with that may be too wide. The ground state's two gaps alone don't show whether spin–orbit coupling has inverted the bands.", "r²SCAN+rVV10 can choose the wrong magnetic order, or give one to a crystal that really has none."], "caution": "The crystal's structure or ground state is in some doubt; see the notes after the results.", "values": {"mean_charges_e": {"Na": 0.86, "Ag": 0.42, "U": 2.0, "Se": -1.02}, "mean_basin_volumes_Å3": {"Na": 9.5, "Ag": 20.8, "U": 20.0, "Se": 35.7}}, "structure": {"cell": {"a": 6.975, "b": 12.393, "c": 7.173, "beta": 107.87}, "sites": [["Na", "4g", 0, 0.1576, 0], ["Ag", "2c", 0, 0, 0.5], ["U", "4h", 0, 0.3359, 0.5], ["Se", "4i", 0.2716, 0, 0.27], ["Se", "8j", 0.2484, 0.1765, 0.732]], "relaxed_in": "r²SCAN+rVV10", "starting_structure": "a calculated one from the Alexandria database"}, "ground_state": {"method": "r²SCAN+rVV10", "program": "our DFT code", "energy_above_hull_meV_per_atom": 23, "magnetic_order": "antiferromagnetic", "kind_of_order_is_decided_in_this_method": false}, "notes_on_the_results": {"notes": ["The remaining notes are on the crystal's structure and ground state.", "The magnetic order is undecided, since the lowest states are too close to rank with confidence."]}, "run_times": {"this_property": ["Our DFT code, r²SCAN+rVV10 single point with Bader charges (22 atoms, 96 k-points, spin-polarised): 3.5 min on 16 vCPUs (Intel Xeon)."]}}